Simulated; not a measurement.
{"step": "SiCl2F* → SiClF* + Cl*", "face": "tetragonal MoSi₂(112)", "about": "Part of a network of reactions for the thermal atomic layer deposition of MoSi2 on itself. The slab was cut from the crystal at rev-vdW-DF2's lattice (a = 3.215, c = 7.867 Å), and is 8.3 Å thick, with its lowest 57% of atoms held and Si outermost. In rev-vdW-DF2 it had the lowest surface energy of 19 endings of 9 low-index faces that aren't polar, each in its smallest cell, at chemical potentials midway between those of the film's equilibria with its two neighbouring solids. In rev-vdW-DF2's tests of this slab with Cl, CO and an adatom, a finer k-mesh than the energies' moved an energy of adsorption by up to 0.02 eV (1.8%), a wider cell (where the site was the same) by 0.03 eV (2.3%), and more held layers by 0.09 eV (7.4%), where the percentages are of those energies' mean size. Its outer atoms shift off their symmetric places, in patterns that lie within 0.02 eV a cell of one another. The film is taken to be this form of the crystal, though it may grow in another, or be amorphous.", "method": "Plane-wave PAW DFT in our DFT code. rev-vdW-DF2 made the structures and vibrations, from starts that learned potentials proposed, and r²SCAN+rVV10, optB88-vdW and RPBE are single points on those structures. optB88-vdW is close kin to rev-vdW-DF2, so their agreement shows little, and RPBE has no dispersion, so it binds large fragments too weakly. A star marks what is adsorbed. Each fragment is alone in its cell on a clean face, where a film that grows is crowded and rough. Energies are electronic, with no zero-point energy unless they say so. The slab is Mo24Si60, with its lowest 48 atoms held, in a cell of 1.24 nm² by 25 Å, with a dipole correction. Its k-mesh is 2×2 shifted for structures and 3×3 for energies, which are extrapolated from a Gaussian smearing of 0.2 eV. Each energy had a search for lower electronic states. rev-vdW-DF2's also tested for a magnet, and the other methods have spin only where it found one. Wavenumbers are with the slab held still, so by the reduced mass the stretch of a bond to one of its atoms is too low, by up to about half where that atom is much the lighter. Reactants and products are each at their lowest found, and apart, from runs that aren't among those timed here. Atoms count as bonded within 1.22 times the sum of their covalent radii plus 0.1 Å, and hollows of different stacking aren't told apart.", "search": "The learned potential PET-MAD began 18 scans and 40 guesses with the bonds half made, and refined the lowest, which it also tried at 24 other places. Another learned potential climbed from 32 copies of the lowest tops. DFT tried 3 of the lowest paths, and a lower one may exist. Moves between sites and conformers are taken to be faster than the step. One calculator jumped between all these structures, which is the likely cause of any warning on its trajectory's energy.", "known_errors": ["Against 15 barriers of small molecules on Ru, Rh, Ir and NiAl, derived from measurements (three are those of functionals that match molecular beams, one of them RPBE), the mean absolute error was 0.41 eV (46% of the mean size) in rev-vdW-DF2, 0.50 (55%) in r²SCAN+rVV10, 0.35 (39%) in optB88-vdW and 0.16 (18%) in RPBE. On average rev-vdW-DF2 put the 7 from the gas 0.56 eV (77%) too low, the 5 splittings on the surface 0.29 eV (31%) too low and the 3 recombinations 0.28 eV (22%) too high. In rev-vdW-DF2, 29 differences between them of over 0.2 eV (0.87 on average) were 58% off, and 86% had the right sign. So rev-vdW-DF2 missed our pass mark (0.2 eV and 25%, with differences under 50% off and 85% right in sign). RPBE met it. Trends between faces are barely tested. No measured case had a halogen, a precursor or a large ligand, or was on Mo or a silicide.", "A random 162 steps were searched again on PET-MAD alone, about three times as hard and from another seed. In rev-vdW-DF2 its top was over 0.1 eV lower (about 14% of a typical barrier) in 24, and that much higher in 11. Only 10 of the lower ones were converged saddles that lead to the products, and those were at most 0.5 eV lower.", "As a test of the program alone, VASP made r²SCAN+rVV10 single points on the same structures for 1099 steps of smaller fragments without spin. Its barriers differed from our DFT code's by a mean 0.004 eV (0.6% of their mean size), and by at most 0.03."], "outcome": "The top is a saddle that was converged on DFT's forces, with a negative curvature along its mode. DFT relaxations from its two sides gave the structures before and after it. Those could stop at 0.05 eV/Å, so either may be a shelf and no true minimum.", "top_above_the_reactants_eV": {"rev-vdW-DF2": 0.17, "r²SCAN+rVV10": 0.2, "optB88-vdW": 0.27, "RPBE": 0.49, "range": "0.32 eV, 113% of their mean size (0.10 eV without RPBE)"}, "reaction_energy_eV": {"rev-vdW-DF2": -0.24, "r²SCAN+rVV10": -0.27, "optB88-vdW": -0.18, "RPBE": -0.08, "range": "0.19 eV, 99% of their mean size (0.09 eV without RPBE)", "signs": "agree"}, "rates": {"about": "By transition-state theory, at kT/h over the highest in free energy of the top and the two sides, with no tunnelling, diffusion or count of equivalent paths. Where two fragments meet, a constant is per site, and is to be multiplied by both coverages. The adsorbate's atoms vibrate harmonically on a rigid slab, with imaginary modes and those under 50 cm⁻¹ raised to that, which understates the entropy of what is loosely bound.", "°C": [200, 300, 400], "forward": {"rev-vdW-DF2_zero_point_change_to_the_top_eV": -0.02, "rev-vdW-DF2_prefactor_over_the_top_at_300_°C_per_s": "1.7e+12", "log10_rate_constant_per_s": {"rev-vdW-DF2": [10.6, 10.9, 11.2], "r²SCAN+rVV10": [10.3, 10.7, 10.9], "optB88-vdW": [9.6, 10.1, 10.4], "RPBE": [7.3, 8.1, 8.8], "range": [3.3, 2.8, 2.4], "range_without_RPBE": [1.0, 0.8, 0.8]}}, "backward": {"rev-vdW-DF2_zero_point_change_to_the_top_eV": -0.01, "rev-vdW-DF2_prefactor_over_the_top_at_300_°C_per_s": "2.1e+12", "log10_rate_constant_per_s": {"rev-vdW-DF2": [8.1, 8.8, 9.4], "r²SCAN+rVV10": [7.4, 8.3, 8.9], "optB88-vdW": [7.6, 8.5, 9.1], "RPBE": [6.4, 7.4, 8.2], "range": [1.7, 1.4, 1.2], "range_without_RPBE": [0.7, 0.5, 0.5]}}}, "in_rev-vdW-DF2": {"apart": {"SiCl2F*": "Si to 1 Si", "Cl*": "Cl to 1 Si", "SiClF*": "Si to 1 Mo and 1 Si"}, "along_the_path": {"before": {"eV_against_the_top_on_the_structures_mesh": -0.02, "parting_Si2–Cl4_Å": 2.3, "bonded": "Si to 1 Mo and 2 Si; Cl to 1 Si"}, "top": {"eV_against_the_top_on_the_structures_mesh": 0.0, "parting_Si2–Cl4_Å": 2.68, "bonded": "Si to 1 Mo and 2 Si; Cl to 1 Si"}, "after": {"eV_against_the_top_on_the_structures_mesh": -0.07, "parting_Si2–Cl4_Å": 3.31, "bonded": "Si to 1 Mo and 2 Si; Cl to 1 Si"}}, "at_the_top": {"bonds_to_the_slab_Å": {"Si2–Mo(s)": [2.42], "Si2–Si(s)": [2.65, 2.81], "Cl4–Si(s)": [2.19]}, "own_bonds_Å": {"F1–Si2": 1.61, "Si2–Cl3": 2.1, "Si2–Cl4": 2.68}, "bader_charge_e": -0.69, "bader_charges_e": {"F1": -0.86, "Si2": 1.58, "Cl3": -0.71, "Cl4": -0.69}, "work_function_eV": {"clean": 4.58, "with_it": 4.79}, "d_band_centre_of_the_bonded_atoms_when_clean_eV": -0.28, "largest_move_of_a_slab_atom_Å": 0.41, "wavenumbers_cm-1": "13 56 62 74 133 147 193 218 274 301 497 819", "structure_Å": "F1 0.00 0.00 2.01; Si2 1.35 -0.47 1.26; Cl3 2.79 0.01 2.71; Cl4 0.66 -2.87 2.24; Mo(s) 1.81 -0.99 -1.05; Si(s) 1.01 1.48 -0.50; Si(s) 0.50 -2.87 0.06"}}, "doubts": ["Some of these results are doubtful; see the notes after them."], "notes_on_the_results": {"doubts": ["On a rigid slab the saddle has no imaginary mode, so its lowest one is left out of the rates."]}, "run_times": ["a search for a fragment's poses with the learned potential PET-MAD (88 atoms): 504 s on 16 vCPUs (AMD EPYC).", "a search for a step's saddles with the learned potential PET-MAD (88 atoms): 485 s on 16 vCPUs (AMD EPYC).", "rev-vdW-DF2 search for a saddle and its ends in our DFT code, with the learned potential PET-MAD choosing the steps, 2 runs (88 atoms): 247 to 403 s each on 16 vCPUs (AMD EPYC).", "rev-vdW-DF2 relaxation of a slab in our DFT code (84 atoms): 23 s on 16 vCPUs (AMD EPYC).", "rev-vdW-DF2 single point on a slab in our DFT code, with a search for lower electronic states, 3 runs (84 to 88 atoms): 16 to 209 s each on 16 vCPUs (AMD EPYC).", "r²SCAN+rVV10 single point on a slab in our DFT code, with a search for lower electronic states, 2 runs (84 to 88 atoms): 92 to 120 s each on 16 vCPUs (AMD EPYC).", "optB88-vdW single point on a slab in our DFT code, with a search for lower electronic states, 2 runs (84 to 88 atoms): 29 to 50 s each on 16 vCPUs (AMD EPYC).", "RPBE single point on a slab in our DFT code, with a search for lower electronic states, 2 runs (84 to 88 atoms): 37 to 41 s each on 16 vCPUs (AMD EPYC).", "searches for saddles and their ends with a learned potential, and not DFT (88 atoms): 19 s on one shared H100.", "rev-vdW-DF2 force constants of an adsorbate by finite differences in our DFT code (88 atoms): 294 s on 16 vCPUs (AMD EPYC)."]}